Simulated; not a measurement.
{"subject": "A step of wet etching: the Ge–H bond of GeH(GeH₃)₂–H, attacked in water by H₂O₂ with F⁻, as an oxidant, with 3 further water molecules", "context": "The cluster is a free molecule that stands for one site of germanium, with no lattice to hold it. The etchant is met in buffered HF with H₂O₂. Clusters and etchants are crossed systematically, so this needn't be a workable etch, and one step's rate isn't a film's etch rate.", "cluster_smiles": "[GeH3][GeH:1]([GeH3])[H:2]", "etchant_smiles": "[OH:3][OH:4].[F-]", "numbered_atoms": "1 is the centre, 2 leaves it, and 3 or an atom like it attacks, and parts from 4. Protons on N, O, S and halogens are free to move, so the names are of the starting forms.", "total_charge": -1, "method": {"search": "A learned potential (OrbMol-v2), with a correction for the solvent that we fitted to DFT, searched at random for the complexes, intermediates and saddles, with protons passing directly or by way of the other molecules. It kept only paths on which the named etchant breaks the named bond, though a water may bind the centre too, and which leave the cluster's other bonds whole. So an attack by another of the molecules, on another bond or on a capping group may be faster. Most of that search ran on a quicker network that we taught to copy the potential, which then refined the lowest. All structures are closed shells, so no path by way of radicals, or of the solid's own electrons and holes, was searched.", "structures_and_vibrations": "B3LYP-D4 in PySCF, in a C-PCM continuum of water with SMD's radii (but at least 2 Å for metals), then converged the lowest candidates, followed each saddle downhill to both its ends by relaxations in short steps, and gave the vibrations, by differences of its forces. Its basis is def2-SVP on H to F, and def2-TZVP on heavier atoms without the main groups' f functions, with diffuse functions on N, chalcogens and halogens. Every structure, vibration and energy here is from DFT or beyond. ", "energies": "Final energies are single points by PySCF, in the def2-TZVPD basis with density fitting, in SMD's continuum of water at 25 °C, with SMD18's radii for Br and I and at least 2 Å for each metal. Elements past Kr have def2's scalar-relativistic core potentials, and there is no other relativity, no spin–orbit coupling and no counterpoise correction. The second continuum is C-PCM, with 1.2 times the van der Waals radii (1.32 Å for H, and at least 2.4 Å for metals) and no surface tensions. The values in a vacuum are on the same structures. There most ions with two or more negative charges don't bind their last electrons, which only the basis holds in. CCSD(T) is a composite estimate of its basis limit in a vacuum, with ωB97M-V's solvation energy added: Hartree–Fock in quadruple zeta, MP2's correlation extrapolated from triple and quadruple zeta (both by PySCF), and Psi4's DLPNO-CCSD(T) less its local MP2 in triple zeta, with its normal cut-offs, but for a tight one on pairs and looser ones on triples. The bases are jun-cc-pV(n+d)Z for H, B to F and Al to Cl, cc-pwCVnZ for the d block, and aug-cc-pwCVnZ less its highest diffuse shell for the heavier p block, with core potentials from Cu on. The d block's outer cores and the heavier p block's d shells are correlated, and other cores are frozen. On 14 small reactions of ours, the local approximation was 0.014 eV (0.6% of their mean size) from canonical CCSD(T) on average, and at most 0.04 eV (3%), and bound every complex a little too weakly.", "charges_and_bond_orders": "Charges, Wiberg's bond orders (both in intrinsic atomic orbitals) and frontier levels are ωB97M-V's in SMD. Atoms are numbered by their lines in that point's own structure, and angles are in degrees.", "free_energies": "A free energy adds to each method's energy the zero-point and thermal terms of a rigid rotor and harmonic oscillator, with Grimme's free-rotor entropy for soft modes, at 1 mol/L. Each state is the lowest arrangement that was found for it, with no symmetry number or entropy of conformers, so values are for one bond. Changes of conformer and of hydrogen bonds, the moves of protons away from an intermediate's centre or within the reactants' and products' complexes, and a metal's uptake of water are all taken to be fast.", "barriers_and_rates": "The barrier is the largest rise in free energy along the path, from the separate reactants, their complex, or any intermediate that is reached before that rise's top. B3LYP-D4, with estimated thermal terms, judges which minima off the path are so reached. But where such a minimum seemed deep enough to raise the barrier, and its way in lay within about 30 kJ/mol of that top, ωB97M-V at 25 °C settles it for all methods. Every method's barrier is along the path that is lowest by ωB97M-V, which needn't be its own lowest. Rates are Eyring's, with no tunnelling or recrossing. The continuum is that of pure water at 25 °C at every temperature, which is a rough stand-in for a hot or concentrated bath, and its own entropy is counted in the energy. Bringing molecules together costs a gas's entropy here, so a barrier from the separate reactants probably grows too fast with temperature, by roughly 15 kJ/mol in 100 K, and these rates give no reliable activation energy."}, "known_errors": "These calculations missed their check against measurements, in every method. On 31 measured rates of molecules in water, ωB97M-V's barriers are 13 kJ/mol (17%) off on average, which is over a hundredfold in rate. It orders 49 of 53 clearly different pairs of molecules' rates rightly, but its differences are about as far off as the measured ones are large. Against 19 etch rates of Si, Ge and their compounds, each taken as one site's barrier, it's 27 kJ/mol (30%) off, and orders only 16 of 21 clear pairs rightly, so it doesn't predict selectivities. Its 22 activation energies are 30 kJ/mol (51%) too low on average. No molecule tested an oxidation, fluoride's attack on Si, or any bond of Si or Ge but Si–O, and nothing tested HfO₂, ZrO₂, a low-k film or any III–V compound but AlN. For bonds of Ge, ωB97M-V rightly makes SiGe slower than Si in TMAH, but with a barrier 40 kJ/mol (46%) too high. That of Ge in H₂O₂ is 57 (83%) too high, which wrongly makes it slower than Si there, though it really etches far faster. In our oxidations by peroxides, ωB97M-V is on average 14 kJ/mol (about 12% of the barrier) above CCSD(T) at 100 highest saddles whose O–O is over 1.7 Å, by up to 49, but on average level with it at 292 shorter ones. So a barrier with a long O–O is probably too high, and its choice between two mechanisms with unlike O–O lengths is unreliable. The products' complex is the lowest oxidised form that was found, which may lie further steps beyond the last saddle. In our own tests, three new searches in place of the one, with an earlier and less thorough way of following them up, moved 102 barriers by 4 kJ/mol (6%) on average, 13 of them by over 10, and by at most 26. Converging and vibrating the structures again in a triple-zeta basis on every atom moved 21 smaller cases' barriers by 1.2 kJ/mol (1.4%) on average, and by at most 4. The forces leave out the grid's response. Adding it, on a finer grid, moved 34 structures' free energies by 0.3 kJ/mol on average (0.4% of a typical barrier), and by at most 3.", "separate_reactants": {"about": "The zero of every level is the cluster alone at 1 mol/L, and the etchant together with its waters at 1 mol/L, each in the continuum. That leaves out the coming together of F⁻ and H₂O₂ from a dilute bath, whose free energy is −6 kJ/mol by ωB97M-V at 1 mol/L, from three waters round each. The etchant's waters are arranged as in a further search, for forms with fewer hydrogen bonds, whose softer vibrations lower the free energy. ", "cluster": {"centre": "Ge2", "centre's_charge": 0.15, "centre's_neighbours": [{"atoms": "Ge2–H7", "group": "H, which leaves", "length_ang": 1.546, "bond_order": 0.97, "charge": -0.08}, {"atoms": "Ge2–Ge1", "group": "GeH₃", "length_ang": 2.437, "bond_order": 0.99, "charge": 0.28, "angle_from_the_leaving_atom": 110}, {"atoms": "Ge2–Ge3", "group": "GeH₃", "length_ang": 2.437, "bond_order": 0.99, "charge": 0.28, "angle_from_the_leaving_atom": 110}, {"atoms": "Ge2–H8", "group": "H", "length_ang": 1.546, "bond_order": 0.97, "charge": -0.08, "angle_from_the_leaving_atom": 107}], "highest_filled_eV": -9.348, "lowest_empty_eV": 1.337}, "etchant_with_its_waters": {"molecules": "H₂O₂ + F⁻ + 3 H₂O", "highest_filled_eV": -10.671, "imaginary_modes_counted_as_real_per_cm": ["10i"]}}, "mechanism": "oxidation in one step", "lowest_path_found": [{"point": "the reactants' complex", "molecules": "Ge₃H₈ + H₂O₂ + F⁻ + 3 H₂O", "free_energy_at_25_C_kJ_per_mol": {"ωB97M-V": 37.5, "PBE0-D3(BJ)": 34.1, "r²SCAN-D4": 33.1, "LC-ωPBE-D3(BJ)": 38.1, "ωB97M-V in C-PCM": 44.6}, "energy_without_thermal_terms_by_ωB97M-V_kJ_per_mol": -33.8, "centre": "Ge2", "centre's_charge": 0.14, "centre's_neighbours": [{"atoms": "Ge2–H4", "group": "H, which leaves", "length_ang": 1.547, "bond_order": 0.96, "charge": -0.07}, {"atoms": "Ge2–Ge1", "group": "GeH₃", "length_ang": 2.435, "bond_order": 1.0, "charge": 0.27, "angle_from_the_leaving_atom": 109}, {"atoms": "Ge2–Ge3", "group": "GeH₃", "length_ang": 2.435, "bond_order": 0.99, "charge": 0.27, "angle_from_the_leaving_atom": 109}, {"atoms": "Ge2–H14", "group": "H", "length_ang": 1.542, "bond_order": 0.96, "charge": -0.08, "angle_from_the_leaving_atom": 107}], "imaginary_modes_counted_as_real_per_cm": ["8i"]}, {"point": "saddle 1", "what": "Between the two ends of its descents, Ge2–O5 forms, H4–O8 forms, Ge2–H4 breaks, O5–O6 breaks and H21 moves from O8 to O6.", "unstable_mode_per_cm": "841i", "that_mode_mostly_changes": ["Ge2–H4", "O5–O6"], "free_energy_at_25_C_kJ_per_mol": {"ωB97M-V": 178.0, "PBE0-D3(BJ)": 143.7, "r²SCAN-D4": 103.6, "LC-ωPBE-D3(BJ)": 204.2, "ωB97M-V in C-PCM": 180.6}, "energy_without_thermal_terms_by_ωB97M-V_kJ_per_mol": 115.4, "centre": "Ge2", "centre's_charge": 0.19, "centre's_neighbours": [{"atoms": "Ge2–H4", "group": "H, which leaves", "length_ang": 1.663, "bond_order": 0.62, "charge": 0.05}, {"atoms": "Ge2–Ge1", "group": "GeH₃", "length_ang": 2.437, "bond_order": 0.98, "charge": 0.29, "angle_from_the_leaving_atom": 106}, {"atoms": "Ge2–Ge3", "group": "GeH₃", "length_ang": 2.44, "bond_order": 0.98, "charge": 0.3, "angle_from_the_leaving_atom": 104}, {"atoms": "Ge2–O5", "group": "OH(O)", "length_ang": 2.948, "bond_order": 0.13, "charge": -0.48, "hydrogen_bonds_accepted": 0, "angle_from_the_leaving_atom": 9}, {"atoms": "Ge2–H14", "group": "H", "length_ang": 1.545, "bond_order": 0.96, "charge": -0.07, "angle_from_the_leaving_atom": 105}], "other_changing_bonds": [{"atoms": "O5–O6", "length_ang": 1.782, "bond_order": 0.64}]}, {"point": "the products' complex", "molecules": "Ge₃H₈O + F⁻ + 4 H₂O", "free_energy_at_25_C_kJ_per_mol": {"ωB97M-V": -316.4, "PBE0-D3(BJ)": -316.2, "r²SCAN-D4": -320.5, "LC-ωPBE-D3(BJ)": -314.1, "ωB97M-V in C-PCM": -309.6}, "energy_without_thermal_terms_by_ωB97M-V_kJ_per_mol": -401.3, "centre": "Ge2", "centre's_charge": 0.57, "centre's_neighbours": [{"atoms": "Ge2–H4", "group": "H(O), which leaves", "length_ang": 2.955, "bond_order": 0, "charge": 0.38}, {"atoms": "Ge2–Ge1", "group": "GeH₃", "length_ang": 2.445, "bond_order": 0.96, "charge": 0.24}, {"atoms": "Ge2–Ge3", "group": "GeH₃", "length_ang": 2.442, "bond_order": 0.97, "charge": 0.26}, {"atoms": "Ge2–O6", "group": "OH", "length_ang": 1.835, "bond_order": 0.74, "charge": -0.87, "hydrogen_bonds_accepted": 0}, {"atoms": "Ge2–H14", "group": "H", "length_ang": 1.548, "bond_order": 0.94, "charge": -0.09}]}], "barrier": {"at_25_C_kJ_per_mol": {"ωB97M-V": 178.0, "PBE0-D3(BJ)": 143.7, "r²SCAN-D4": 103.6, "LC-ωPBE-D3(BJ)": 204.2, "ωB97M-V in C-PCM": 180.6}, "range_over_the_methods_kJ_per_mol": 100.6, "that_range_as_percent_of_ωB97M-V's_barrier": 57, "by_ωB97M-V_it_runs": "from the separate reactants to saddle 1", "its_parts_by_ωB97M-V_kJ_per_mol": {"energy_in_a_vacuum": 121.0, "the_continuum": -5.6, "zero_point_energy": 0.1, "thermal_enthalpy": -3.6, "minus_T_times_entropy": 66.1}, "the_same_rise_by_the_structures'_B3LYP-D4_kJ_per_mol": 131.1}, "rates": [{"celsius": 25, "barrier_by_ωB97M-V_kJ_per_mol": 178.0, "log10_of_the_rate_per_second_with_1_mol_per_L_of_etchant_with_its_parts_together": {"ωB97M-V": -18.4, "PBE0-D3(BJ)": -12.4, "r²SCAN-D4": -5.4, "LC-ωPBE-D3(BJ)": -23.0, "ωB97M-V in C-PCM": -18.8}}, {"celsius": 80, "barrier_by_ωB97M-V_kJ_per_mol": 189.8, "log10_of_the_rate_per_second_with_1_mol_per_L_of_etchant_with_its_parts_together": {"ωB97M-V": -15.2, "PBE0-D3(BJ)": -10.1, "r²SCAN-D4": -4.2, "LC-ωPBE-D3(BJ)": -19.1, "ωB97M-V in C-PCM": -15.6}}], "net_reaction": {"about": "That bond's reaction with the neutral reagent, between separate molecules in the continuum with no explicit water, each at 1 mol/L but for water, which is pure. The path's own products may differ from these, as by taking up water. Against eight measured equilibria, ωB97M-V's net reactions are 28 kJ/mol (109%) too favourable for the four in which HF replaces a borate's OH, and 6 (47%) off on average for the rest.", "smiles": "OO + [GeH3][GeH2][GeH3] >> O + [OH][GeH]([GeH3])[GeH3]", "free_energy_at_25_C_kJ_per_mol": {"ωB97M-V": -351.1, "PBE0-D3(BJ)": -346.7, "r²SCAN-D4": -348.1, "LC-ωPBE-D3(BJ)": -351.4, "CCSD(T)": -360.8, "ωB97M-V in C-PCM": -342.4}, "energy_without_thermal_terms_by_ωB97M-V_kJ_per_mol": -367.5}, "starts_in_the_search": 7660, "doubts": ["Some of these results are doubtful; see the notes after them."], "series": ["Ge–H, with H or GeH₃ on the centre, in which what changes is the number of GeH₃ groups on the centre", "MH–H with two M′H₃ groups, in which what changes is the elements M and M′", "GeH(GeH₃)₂–H with each etchant"], "structures_ang": {"the separate cluster": ["Ge 0.078 -1.775 1.013", "Ge -0.942 0.286 0.205", "Ge 0.616 1.564 -1.163", "H 1.325 -1.458 1.865", "H -0.905 -2.591 1.881", "H 0.518 -2.656 -0.175", "H -2.202 -0.053 -0.624", "H -1.400 1.145 1.406", "H -0.028 2.865 -1.689", "H 1.074 0.728 -2.376", "H 1.867 1.945 -0.344"], "the reactants' complex": ["Ge -0.404 2.237 1.767", "Ge -1.303 0.006 1.392", "Ge -3.084 0.072 -0.268", "H -1.883 -0.526 2.724", "O 0.383 -2.245 -2.894", "O -0.740 -1.481 -2.398", "F 2.496 -0.084 -0.486", "O 3.105 0.387 1.997", "O 1.783 -2.544 -0.630", "O 0.542 0.814 -1.887", "H 0.704 2.235 2.844", "H 0.195 2.819 0.469", "H -1.523 3.187 2.244", "H -0.184 -0.964 0.960", "H -2.616 0.766 -1.562", "H -3.584 -1.343 -0.626", "H -4.280 0.872 0.292", "H 0.899 -2.439 -2.058", "H -0.329 -0.585 -2.220", "H 2.847 0.233 1.046", "H 2.404 0.951 2.355", "H 2.082 -1.589 -0.533", "H 1.164 -2.683 0.103", "H 0.014 1.393 -1.316", "H 1.310 0.511 -1.316"], "saddle 1": ["Ge 0.503 -2.514 1.206", "Ge -1.574 -1.392 0.603", "Ge -3.239 -1.280 2.383", "H -1.179 0.198 0.320", "O -0.596 1.270 -0.200", "O 0.120 2.810 -0.742", "F 0.526 -0.054 -2.036", "O 2.651 2.261 0.247", "O 0.452 2.175 -3.456", "O 2.889 -0.242 -1.016", "H 1.279 -1.643 2.212", "H 0.183 -3.871 1.866", "H 1.381 -2.757 -0.036", "H -2.169 -1.912 -0.725", "H -2.607 -0.649 3.638", "H -3.719 -2.705 2.725", "H -4.449 -0.433 1.944", "H -0.138 0.743 -0.954", "H -0.479 3.374 -0.226", "H 2.792 1.371 -0.147", "H 1.749 2.513 -0.061", "H 0.267 2.684 -2.640", "H 0.520 1.262 -3.081", "H 2.864 -0.991 -0.401", "H 1.975 -0.219 -1.425"], "the products' complex": ["Ge 1.759 1.765 -1.166", "Ge 1.664 -0.676 -1.070", "Ge 0.295 -1.681 -2.825", "H 1.127 0.007 1.754", "O 1.157 0.761 2.405", "O 1.005 -1.193 0.563", "F -1.503 -1.736 0.418", "O -1.398 1.787 1.934", "O -2.316 -0.838 2.768", "O -2.037 0.616 -0.520", "H 0.349 2.380 -1.078", "H 2.390 2.193 -2.509", "H 2.617 2.340 -0.021", "H 3.096 -1.262 -1.073", "H 1.061 -1.623 -4.164", "H -1.033 -0.920 -2.993", "H -0.015 -3.156 -2.498", "H 1.133 0.340 3.277", "H 0.028 -1.420 0.506", "H -0.472 1.493 2.098", "H -1.603 1.462 1.027", "H -2.027 -1.241 1.909", "H -2.088 0.107 2.651", "H -1.842 -0.317 -0.218", "H -1.349 0.813 -1.173"]}, "notes_on_the_results": {"doubts": ["The structures' own method gives a barrier 47 kJ/mol lower, so ωB97M-V's own saddle may lie elsewhere."]}, "run_times": ["search by a learned potential (OrbMol-v2) plus a model of solvation (25 atoms): 470 s on 32 vCPUs (AMD EPYC).", "convergence of saddles, with the descents to their ends, by B3LYP-D4 in C-PCM water, in PySCF (25 atoms): 1,420 s on 8 vCPUs (Intel Xeon).", "relaxation of the lowest candidates by B3LYP-D4 in C-PCM water, in PySCF, 2 runs (25 atoms): 551 to 843 s each on 8 vCPUs (Intel Xeon).", "vibrations by B3LYP-D4 in C-PCM water, in PySCF, 4 runs (12 to 25 atoms): 214 to 1,194 s each on 16 vCPUs (AMD EPYC, Intel Xeon).", "search by a learned potential (OrbMol-v2) plus a model of solvation, 3 runs (11 to 14 atoms): 18 to 355 s each on 16 vCPUs (AMD EPYC).", "relaxation of the lowest candidates by B3LYP-D4 in C-PCM water, in PySCF, 5 runs (3 to 14 atoms): 17 to 152 s each on 4 vCPUs (AMD EPYC).", "vibrations by B3LYP-D4 in C-PCM water, in PySCF, 4 runs (3 to 14 atoms): 7 to 247 s each on 4 vCPUs (AMD EPYC).", "search by a learned potential (OrbMol-v2) plus a model of solvation, 2 runs (3 to 4 atoms): 10 to 60 s each on 4 vCPUs (AMD EPYC).", "def2-TZVPD single points in PySCF, in four functionals in SMD water, and in ωB97M-V also in C-PCM and a vacuum, 8 runs (3 to 25 atoms): 18 to 975 s each on 4 vCPUs (AMD EPYC)."]}